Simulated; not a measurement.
{"formula": "Co2TiSn", "space_group": "Fm-3m", "property": "the formation energy and the cohesive energy", "method": {"name": "the RPA on formation and cohesion, starting from the crystal as relaxed in r²SCAN", "program": "VASP 6.6.1", "as_run": ["VASP calculated the energy by the RPA, with exact exchange, on r²SCAN's orbitals, for the structure that r²SCAN relaxed, and moved no atom."], "by_quantity": ["formation energy: RPA; from ferromagnetic hcp Co, hcp Ti and white Sn", "cohesive energy: RPA"], "in_general": "Exact exchange plus correlation in the random-phase approximation (RPA), on r²SCAN's orbitals, for the relaxed crystal, its elements and most free atoms, without vibrations. It takes metals and magnets. In our tests it missed 41 measured formation enthalpies by 0.05 eV per atom on average, and r²SCAN by 0.07. Twelve light insulators' cohesive energies were 0.1 to 0.4 eV per atom below the measurements in Goldzak et al. (2022). VASP gives the exchange and correlation energies. In a second check, our DFT code repeats them for the crystal and most elements, but no free atom. Our own scripts combine and extrapolate runs with several cutoffs, k-meshes, boxes and frozen cores.", "caveats": ["In our two tests on magnetic alloys the RPA was no surer than r²SCAN: both came within 0.02 eV per atom of CoPt's measured formation enthalpy, and bound FePt about 0.1 too strongly.", "The error is judged from the changes with the k-mesh and from tests against a second program. The cohesive energy's error also has an allowance for the free atoms, which is largest, and partly a guess, for an open d shell. Both errors leave out the RPA's own error.", "The RPA's orbitals, r²SCAN's and not PBEsol's, were chosen here partly because they matched measured energies and volumes slightly better, in tests that may have included this crystal."]}, "notes": ["VASP calculated the energy by the RPA, with exact exchange, on r²SCAN's orbitals, for the structure that r²SCAN relaxed, and moved no atom.", "In our two tests on magnetic alloys the RPA was no surer than r²SCAN: both came within 0.02 eV per atom of CoPt's measured formation enthalpy, and bound FePt about 0.1 too strongly.", "The energy of Co₂TiSn is raised by an estimated 0.03 eV per atom, in step with its pure elements' when their magnetism is taken from PBEsol's orbitals, which give truer moments.", "Each code has its own such shift, which cancels in a formation energy as far as the atoms keep their elements' moments.", "The error is judged from the changes with the k-mesh and from tests against a second program. The cohesive energy's error also has an allowance for the free atoms, which is largest, and partly a guess, for an open d shell. Both errors leave out the RPA's own error. The calculations went as far as 125 k-points for Co₂TiSn."], "structure": {"cell": {"a": 6.056}, "sites": [["Co", "8c", 0.25, 0.25, 0.25], ["Ti", "4a", 0, 0, 0], ["Sn", "4b", 0.5, 0.5, 0.5]], "relaxed_in": "r²SCAN", "starting_structure": "a measured one from the Crystallography Open Database"}, "values": {"formation_energy_by_the_RPA_in_eV_per_atom": "-0.37 (from ferromagnetic hcp Co, hcp Ti and white Sn)", "cohesive_energy_by_the_RPA_in_eV_per_atom": 4.45}, "notes_on_the_results": {"notes": ["Formation energy by the RPA: −0.37 ± 0.05 eV per atom, from ferromagnetic hcp Co (space group P6_3/mmc), hcp Ti (space group P6_3/mmc) and white Sn (space group I4_1/amd), whose energies were found beforehand. r²SCAN makes the moments of metallic Co too large, so the magnetic part of its energy is the RPA's on PBEsol's orbitals, which in VASP raises the metal's energy by 0.09 eV for each Co atom. Solid Co, Ti and Sn are as r²SCAN+rVV10 relaxed them.", "r²SCAN itself gives a formation energy of −0.373 eV per atom, from ferromagnetic fcc Co (space group Fm-3m, lower in r²SCAN than its usual form), ω-Ti (space group P6/mmm, lower in r²SCAN than its usual form) and grey Sn (space group Fd-3m).", "Cohesive energy by the RPA: 4.45 ± 0.34 eV per atom, from free atoms, without zero-point motion. For comparison, it gives 4.2 ± 0.6 for ferromagnetic hcp Co, 4.6 ± 0.6 for hcp Ti and 3.28 for white Sn, in eV per atom.", "r²SCAN itself gives a cohesive energy of 4.72 eV per atom. All of these leave out spin–orbit coupling, which lowers a free atom of Sn, whose shell is open. That alone would make a measured cohesive energy lower, by up to about 0.13 eV per atom.", "Co₂TiSn was run with spin, in the magnetic order that it was relaxed in, and r²SCAN's orbitals give it up to 1.2 μB on an atom."], "on_the_method": {"uncertainty_of_the_calculation": {"formation energy": "0.05 eV per atom", "cohesive energy": "0.34 eV per atom"}}}, "run_times": {"this_calculation": ["Choice of k-meshes: 1 s on 4 vCPUs (AMD EPYC).", "VASP, r²SCAN ground state, 2 runs (4 atoms, spin-polarised): 34 s (3×3×3 k-mesh) and 2.2 min (18×18×18 k-mesh) on 16 vCPUs.", "VASP, RPA@r²SCAN total energy with its ground state (4 atoms, 3×3×3 k-mesh, 460 eV cutoff, all bands, 307 eV response cutoff, spin-polarised): 5.4 min on 32 vCPUs (AMD EPYC).", "VASP, EXX@r²SCAN energy with its ground state, 2 runs (4 atoms, 3×3×3 k-mesh, spin-polarised): 38 to 49 s each on 16 vCPUs.", "VASP, RPA@r²SCAN total energy at reduced cutoffs with its ground state, 2 runs (4 atoms, 380 eV cutoff, bands to 220 eV, 150 eV response cutoff, spin-polarised): 2.1 min (3×3×3 k-mesh) and 5.7 min (4×4×4 k-mesh) on 16 vCPUs (AMD EPYC).", "VASP, RPA@r²SCAN total energy at reduced cutoffs with its ground state (4 atoms, 5×5×5 k-mesh, 380 eV cutoff, bands to 220 eV, 150 eV response cutoff, spin-polarised): 10 min on 32 vCPUs (AMD EPYC).", "Together these used 12 vCPU-hours."]}}